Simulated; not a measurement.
{"formula": "Mg2CdTeSe2", "space_group": "Cmc2_1", "property": "spontaneous polarisation and its reversal", "method": {"name": "r²SCAN+rVV10, by the Berry phase along a path from a relaxed non-polar structure, at 0 K", "program": "The DFT code, with our own scripts for that structure, the path, the branch and the barrier", "known_error": "In our tests on 22 ferroelectric phases, the polarisation at 0 K was typically 28% from the one measured at finite temperature and usually too high, by half or more in all five with barriers under 5 meV per atom. At worst it was 6.6 times the measured one in SrBi₂Ta₂O₉ and 3.5 times in Sn₂P₂S₆, or 1.9 and 2.3 times other published values, which we took up only after seeing those misses. No measurement tests the barrier or the field."}, "notes": ["The polarisation is the change from the reference, a non-polar structure halfway to the reversed crystal, on the one branch that the Berry phase follows over 7 points of a path from there to the crystal, which are interpolated and not relaxed. It is the charge that this route carries, and one that moves other atoms, or turns whole molecules, can give another size or the opposite sign.", "The reference was relaxed with its symmetry held, and is given with its own axes, origin and order of sites.", "The shifts of the crystal's sites run from the reference to the crystal, and are measured from the mean of the Se atoms.", "The reference is the top of the path. Another route could be easier.", "The ideal field comes from the path's steepest slope of the energy against the polarisation, with the whole crystal turning over at once. Real crystals switch at far lower fields, by moving the walls between domains, if they don't break down first.", "The search went on to far references, which take a large shear, or a shift of over 1.2 Å for some atom or 0.56 Å as a root mean square.", "Of four far references that were found, DFT was given only the two that a learned potential, PET-OMat, chose after relaxing each itself. No value here is the potential's.", "Beside a near reference, a far one is taken for the top of the polar well only where a firm path with a low barrier leads to it.", "The values leave out spin–orbit coupling.", "The remaining notes are on the crystal's structure and ground state.", "The gap in r²SCAN+rVV10 is typically 20 to 30% too narrow, by our tests.", "With spin–orbit coupling a gap in r²SCAN+rVV10 is usually too narrow, so it needn't be nearer the real one than the gap without."], "values": {"spontaneous_polarisation_μC_per_cm2": 49.0, "switching_barrier_upper_bound_meV_per_atom": 92.9, "polar_well_depth_upper_bound_meV_per_atom": 92.9, "ideal_switching_field_upper_bound_MV_per_cm": 27.1, "its_components_along_the_axes_μC_per_cm2": {"c": 49.0}, "quanta_between_branches_μC_per_cm2": {"c": 32.7}, "shifts_along_the_polarisation_Å": {"Mg": 0.96, "Cd": 0.78, "Te": 0.07, "Se": 0.0}, "reference_band_gap_eV": 1.14, "reference_energy_above_the_crystal_meV_per_atom": 92.9, "reference_structure": {"space_group": "Cmcm", "cell": {"a": 13.987, "b": 7.993, "c": 5.909}, "sites": [["Mg", "8g", 0.1766, 0.158, 0.25], ["Cd", "4c", 0, 0.685, 0.25], ["Te", "4c", 0, 0.3236, 0.25], ["Se", "8g", 0.1724, 0.8384, 0.25]]}}, "structure": {"cell": {"a": 13.077, "b": 7.498, "c": 7.064}, "sites": [["Mg", "8b", 0.1778, 0.156, 0], ["Cd", "4a", 0, 0.3163, 0.4743], ["Te", "4a", 0, 0.3206, 0.8734], ["Se", "8b", 0.1733, 0.1613, 0.3641]], "relaxed_in": "r²SCAN+rVV10", "starting_structure": "a calculated one from the Alexandria database"}, "ground_state": {"method": "r²SCAN+rVV10", "program": "dft", "energy_above_hull_meV_per_atom": 57, "magnetic_order": "none"}, "notes_on_the_results": {"notes": ["The path has a gap at every point that was calculated.", "A far one, in space group I4/mmm, lies 72.0 meV per atom above the crystal. It gives no polarisation, since it has no gap, or one under 0.15 eV, in r²SCAN+rVV10 (whose gaps are usually too narrow).", "A far one, in space group Cmmm, lies 365 meV per atom above the crystal. It gives no polarisation, since it has no gap, or one under 0.15 eV, in r²SCAN+rVV10 (whose gaps are usually too narrow)."]}, "run_times": {"this_property": ["r²SCAN+rVV10 relaxation, 8 runs (12 atoms): from 7 s (36 k-points, 2 steps) to 19 s (36 k-points, 11 steps) on 16 vCPUs (AMD EPYC), summing to 1.9 min.", "r²SCAN+rVV10 single point (12 atoms, 120 k-points): 21 s on 4 vCPUs (AMD EPYC).", "r²SCAN+rVV10 single point (12 atoms, 288 k-points): 12 s on 16 vCPUs (AMD EPYC).", "r²SCAN+rVV10 single point with band energies (12 atoms, 36 k-points, bands at 52 k-points): 9 s on 16 vCPUs (AMD EPYC).", "r²SCAN+rVV10 single point with band energies, 2 runs (12 atoms, 36 k-points): 14 s (bands at 10 k-points) and 16 s (bands at 18 k-points) on 4 vCPUs (AMD EPYC).", "r²SCAN+rVV10 single point with Berry-phase polarisation, 7 runs (12 atoms, 80 k-points): 74 to 92 s each on 4 vCPUs (AMD EPYC), summing to 10 min.", "The learned potential PET-OMat, screening of polarisation-switching paths (12 atoms, 4 paths): 23 s on 4 vCPUs (AMD EPYC).", "Together these used 82 vCPU-minutes."]}}